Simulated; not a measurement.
{"formula": "WHBr6", "space_group": "P-1", "property": "magnetic ground state among collinear orders", "method": {"name": "r²SCAN+U+rVV10 (U = 3 eV on W)", "program": "dft", "known_error": "On oxides and halides with a U in our tests, it told rightly whether a magnet has a net moment or is an antiferromagnet in 158 of 184, missed measured ordered moments by 0.3 μB on average, and gave an order to 10 of 11 that really have none. Its competing phases and elements may have used any of our builds. Put on one zero, their energies agreed within 0.13 meV per atom in nine of ten, but about one magnetic run in fifty ended in another state."}, "notes": ["The moments are spins alone, and a site's is that within a sphere whose radius is about 0.4 of its atom's shortest bond. That holds only a third to three quarters of a 4d or 5d ion's spin.", "The values with spin–orbit coupling rest on a further run, with no atom moved and the spins started along c. All the others leave it out.", "The magnetic orders were compared without spin–orbit coupling, which is strong on W, and can change which is lowest."], "caution": "Some of these results are doubtful; see the notes after them.", "values": {"magnetic_order": "antiferromagnetic", "kind_of_order_is_decided_in_this_method": true, "net_moment_μB_per_formula_unit": 0.0, "site_moments_μB": {"W": [0.74, -0.74]}, "with_spin_orbit": {"sizes_of_spin_moments_μB": {"W": 0.7}}, "without_it_on_the_same_k_points": {"sizes_of_spin_moments_μB": {"W": 0.74}}, "list_of_orders": [{"order": "the ground state's order (spins opposed in all of the W–W pairs at 6.45 Å, half at 6.49 Å, none at 6.92 Å and none at 7.09 Å)", "energy_meV_per_magnetic_atom": -2.0}, {"order": "spins opposed in none of the W–W pairs at 6.45 Å, all at 6.49 Å, all at 6.92 Å and none at 7.09 Å", "energy_meV_per_magnetic_atom": -1.7}, {"order": "spins opposed in all of the W–W pairs at 6.45 Å, half at 6.49 Å, all at 6.92 Å and all at 7.09 Å", "energy_meV_per_magnetic_atom": -1.4}, {"order": "spins opposed in none of the W–W pairs at 6.45 Å, all at 6.49 Å, none at 6.92 Å and all at 7.09 Å", "energy_meV_per_magnetic_atom": -0.8}, {"order": "parallel spins", "energy_meV_per_magnetic_atom": 0}]}, "structure": {"cell": {"a": 6.492, "b": 6.447, "c": 6.922, "alpha": 91.15, "beta": 115.12, "gamma": 119.69}, "sites": [["W", "1a", 0, 0, 0], ["H", "1d", 0.5, 0, 0], ["Br", "2i", 0.1424, 0.235, 0.7545], ["Br", "2i", 0.1649, 0.3923, 0.247], ["Br", "2i", 0.4779, 0.0745, 0.2251]], "relaxed_in": "r²SCAN+U+rVV10 (U = 3 eV on W)", "starting_structure": "a calculated one from the Alexandria database"}, "ground_state": {"method": "r²SCAN+U+rVV10", "program": "dft", "energy_above_hull_meV_per_atom": 23}, "notes_on_the_results": {"notes": ["By their coarse meshes of k-points, the list's energies can be several meV off.", "Spins are opposed in all of the W–W pairs at 6.45 Å and in half at 6.50 Å. The spins form alternating (1 −1 0) layers, 5.4 Å apart. With its spins parallel, the net moment is 1.00 μB per formula unit, which counts the spin outside the spheres too.", "This is the lowest state found from 13 collinear starts. The list's distances and energies, per W, are from rougher runs with fewer k-points, on the structure relaxed from parallel spins. With the two compared states relaxed and with the full k-points, this state lies 2.0 meV per W below parallel spins. The list leaves out further states, from +0.8 up.", "The electrons with a U may settle in several states, and this is the lowest that a search found in this cell.", "The gap in r²SCAN+U+rVV10 may be too narrow, but a U on Mo or W can also open a gap in a crystal that is really a metal."]}}